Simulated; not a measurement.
{"formula": "HoVO4", "space_group": "I4_1/amd", "property": "relaxed structure and ground state", "method": {"name": "AM05", "program": "VASP 6.6.1", "in_general": "The crystal is relaxed with density functional theory in VASP, a plane-wave PAW code, using AM05, a GGA functional, with spin. DFT starts from a learned potential's guess (PET-MAD or PET-OMat) where that lies near the starting structure, and from the starting structure too where the guess goes far. A few collinear magnetic orders are tried wherever a moment survives, and the relaxation keeps the starting symmetry unless such an order lowers it. All this is at 0 K, for perfectly ordered crystals, without zero-point energy, spin–orbit coupling, a Hubbard U or long-range dispersion forces. VASP gives the energies, forces and stresses, and our own optimiser moves the atoms and the cell, with the stress corrected for the finite cutoff.", "caveats": ["Holding 4f in the core can leave false steps in formation energy against La and Lu, which keep it in the valence. We haven't measured them in AM05. A frozen 4f shell overstates the lanthanides' contraction. In our r²SCAN tests against measured cells, insulators' volumes were typically 2% too large with Pr or Nd and 1 to 2% too small with Dy to Tm, against 0.5% too large with Y, La or Lu.", "Our PAW files hold the 4f electrons of Ho in the core, as those of a trivalent ion, so its 4f moments and levels are left out unless a method treats that shell by name."]}, "notes": ["Ho is calculated as trivalent, with its 4f electrons held in the core, so their moment and levels are left out.", "Holding 4f in the core can leave false steps in formation energy against La and Lu, which keep it in the valence. We haven't measured them in AM05. A frozen 4f shell overstates the lanthanides' contraction. In our r²SCAN tests against measured cells, insulators' volumes were typically 2% too large with Pr or Nd and 1 to 2% too small with Dy to Tm, against 0.5% too large with Y, La or Lu."], "values": {"volume_Å3_per_atom": 13.03, "density_g_per_cm3": 5.94, "band_gap_eV": 2.94, "least_direct_gap_eV": 2.94, "magnetic_order_without_4f_moments": "none"}, "structure": {"origin_choice": 2, "cell": {"a": 7.095, "c": 6.215}, "sites": [["Ho", "4a", 0, 0.75, 0.125], ["V", "4b", 0, 0.25, 0.375], ["O", "16h", 0, 0.0653, 0.1994]], "relaxed_in": "AM05", "starting_structure": "a measured one from the Crystallography Open Database", "before_relaxation": {"space_group": "I4_1/amd", "origin_choice": 2, "cell": {"a": 7.121, "c": 6.293}, "sites": [["Ho", "4a", 0, 0.75, 0.125], ["V", "4b", 0, 0.25, 0.375], ["O", "16h", 0, 0.064, 0.203]]}}, "measured": ["Measured at an unlisted temperature: a = 7.121 Å and c = 6.293 Å (Fuess and Kallel, Journal of Solid State Chemistry 5, 11, 1972; COD 1526061). The relaxed volume is 2.0% smaller. In the measured cell, the relaxed fractional coordinates put every atom within 0.03 Å of its measured place."], "notes_on_the_results": {"notes": ["Relaxed HoVO₄: space group I4_1/amd, 12 atoms in the primitive cell, 13.03 Å³ per atom, 5.94 g/cm³", "Neighbours: Ho has 8 O (4 at 2.28 and 4 at 2.40 Å) [distorted HoO₈ triangular dodecahedron]. V has 4 O at 1.71 Å [VO₄ tetrahedron, angles 100 to 114°]. O has 1 V at 1.71 Å and 2 Ho at 2.28 and 2.40 Å. The shortest Ho–V distance is 3.11 Å, Ho–Ho 3.87 Å and V–V 3.87 Å.", "Elemental O couldn't be calculated in AM05, so there is no formation energy.", "Magnetism: no moments survive from a start with parallel spins. Ho's 4f moment is left out, since its 4f electrons are held in the core.", "Band gap (AM05): 2.94 eV, direct, at Γ. The valence bands are as high at a point near k = (0, 0, 0.21), to within 0.01 eV. Here k is in the reciprocal axes of the conventional cell."]}, "run_times": {"this_calculation": ["VASP, AM05 single point, 2 runs (12 atoms): 45 s (3×3×3 k-mesh, spin-polarised, light settings) and 73 s (5×5×5 k-mesh) on 16 vCPUs (AMD EPYC).", "The learned potential PET-OMat, finite-difference Hessian to precondition DFT's relaxation (12 atoms): 9 s on 4 vCPUs (AMD EPYC).", "VASP, AM05 relaxation (12 atoms, 3×3×3 k-mesh, 4 steps): 1.7 min on 16 vCPUs (AMD EPYC).", "VASP, AM05 single point with band energies (12 atoms, 4×4×4 k-mesh, bands at 69 k-points): 2.2 min on 16 vCPUs (AMD EPYC).", "Together these used 94 vCPU-minutes."]}}